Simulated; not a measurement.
{"formula": "Mg6In12Ga", "space_group": "R-3", "property": "plasma frequency and Fermi velocity", "method": {"name": "r²SCAN", "program": "The DFT code and BoltzTraP2 26.3.1", "known_error": "In our tests on 28 metals, its plasma frequencies missed the measured ones by 13% in the median and were mostly too high, most of all in the magnets Fe and FeSn, at 1.7 and 2.6 times the measured."}, "notes": ["BoltzTraP2 interpolated the bands from 15578 irreducible k-points. The sums over the Fermi surface are at 300 K, without spin–orbit coupling. The plasma frequency is Drude's, unscreened. All electrons are taken to have one mean free path λ, which isn't calculated. Correlations that make electrons heavier are left out."], "values": {"plasma_frequency_eV": 5.92, "rms_fermi_velocity_1e5_m_per_s": 8.9, "resistivity_times_mean_free_path_1e-16_ohm_m2": 13.3, "lowest_plasma_frequency_eV": 5.91, "highest_plasma_frequency_eV": 5.94, "resistivity_times_mean_free_path_along_best_axis_1e-16_ohm_m2": 13.2, "resistivity_times_mean_free_path_along_worst_axis_1e-16_ohm_m2": 13.3}, "structure": {"cell": {"a": 10.652, "c": 14.03}, "sites": [["Mg", "18f", 0.0307, 0.4344, 0.7061], ["In", "18f", 0.0307, 0.1857, 0.8202], ["In", "18f", 0.0539, 0.8528, 0.4057], ["Ga", "3a", 0, 0, 0]], "relaxed_in": "r²SCAN", "starting_structure": "a calculated one from the Alexandria database"}, "ground_state": {"method": "r²SCAN", "program": "dft", "energy_above_hull_meV_per_atom": 70, "magnetic_order": "none"}, "notes_on_the_results": {"notes": ["The plasma frequency is 5.91 eV in the ab plane and 5.94 along c, with a root mean square of 5.92. On their own k-mesh, these sums have 0.41 states per eV and atom at the Fermi level.", "The resistivity times λ is 13.3 × 10⁻¹⁶ Ω m² in the ab plane and 13.2 along c, with a harmonic mean of 13.3."]}, "run_times": {"this_property": ["r²SCAN single point with band energies, 26 runs (19 atoms, 108 k-points): from 11 s (bands at 35 k-points) to 6.0 min (bands at 1,558 k-points) on 16 vCPUs, summing to 48 min.", "BoltzTraP2, band interpolation and Boltzmann transport, 5 runs (19 atoms): from 9 s (10 bands, 35 irreducible k-points) to 39 s (10 bands, 1,650 irreducible k-points) on 4 vCPUs (AMD EPYC), summing to 90 s.", "BoltzTraP2, band interpolation and Boltzmann transport, 2 runs (19 atoms, 10 bands): 1.7 min (5,226 irreducible k-points) and 17 min (15,578 irreducible k-points) on 32 vCPUs.", "Together these used 23 vCPU-hours."]}}